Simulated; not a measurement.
{"formula": "Mg2InCr3S8", "space_group": "R-3m", "property": "relaxed structure and formation energy", "method": {"name": "r²SCAN", "program": "dft", "known_error": "On compounds other than oxides and halides in our tests, it missed measured formation enthalpies by 0.06 eV per atom and volumes by 1.6% on average. Its competing phases and elements may have used one too. Put on one zero, their energies agreed within 0.13 meV per atom in nine of ten, but about one magnetic run in fifty ended in another state."}, "notes": ["A learned potential took the relaxation's first steps, and DFT finished it. No distortion of lower symmetry was looked for, except any that an order of spins or orbitals brings, so the crystal may be unstable against one.", "The hull is built from a list of measured and predicted phases of these elements, in the same method. Most of those were relaxed by a learned potential and then loosely by DFT, which in a few left the potential's cell as it was.", "In our tests the cohesive energies of 22 transition metals missed by 0.4 eV per atom on average, and a compound carries its elements' errors in proportion.", "A label such as S1 counts that element's sites, in the structure's order.", "Our list of phases has no other structure of this formula, so none was compared.", "The relaxed crystal is itself among the listed phases, one from the Materials Project.", "Its gap is called direct or indirect in the zone of the magnetic cell, which is twice as large as the crystal's primitive cell and folds its bands.", "r²SCAN can choose the wrong magnetic order, or give one to a crystal that really has none."], "caution": "Some of these results are doubtful; see the notes after them.", "structure": {"cell": {"a": 7.269, "c": 18.119}, "sites": [["Mg", "6c", 0, 0, 0.3748], ["In", "3a", 0, 0, 0], ["Cr", "9d", 0.5, 0, 0.5], ["S", "6c", 0, 0, 0.2376], ["S", "18h", 0.1556, 0.8444, 0.0933]], "relaxed_in": "r²SCAN", "before_relaxation": {"source": "a calculated one from the Materials Project", "space_group": "R-3m", "cell": {"a": 7.303, "c": 18.197}, "sites": [["Mg", "6c", 0, 0, 0.375], ["In", "3a", 0, 0, 0], ["Cr", "9d", 0.5, 0, 0.5], ["S", "6c", 0, 0, 0.2365], ["S", "18h", 0.1555, 0.8445, 0.0942]]}}, "values": {"formation_energy_eV_per_atom": -1.179, "energy_above_hull_meV_per_atom": 18, "cohesive_energy_eV_per_atom": 4.03, "band_gap_eV": 1.88, "gap_is_direct": false, "least_direct_gap_eV": 2.02, "density_g_per_cm3": 3.46, "volume_Å3_per_atom": 19.74, "magnetic_order": "antiferromagnetic", "kind_of_order_is_decided_in_this_method": true, "net_moment_μB_per_formula_unit": 0.0, "dimensions_of_bonding": 3, "is_polar": false, "nearest_neighbours_Å": {"Cr–S": 2.43, "Mg–S": 2.43, "In–S": 2.59}, "neighbours": {"Mg": "4 S (3 at 2.43 and 1 at 2.49 Å) [MgS₄ tetrahedron, angles 106 to 113°]", "In": "6 S at 2.59 Å [InS₆ octahedron, angles 82 to 98°]", "Cr": "6 S (4 at 2.43 and 2 at 2.46 Å) [CrS₆ octahedron, angles 84 to 96°]", "S1": "3 Cr at 2.46 Å and 1 Mg at 2.49 Å", "S2": "1 Mg at 2.43 Å, 2 Cr at 2.43 Å and 1 In at 2.59 Å"}, "shortest_distances_of_other_pairs_Å": {"Cr–Cr": 3.63, "In–Cr": 3.68}, "lowest_mixture_of_other_formulas": [{"formula": "MgCr2S4", "space_group": "Fd-3m", "share_of_atoms": 0.75, "formation_energy_eV_per_atom": -1.248, "structure_is_from": "the Materials Project"}, {"formula": "MgIn2S4", "space_group": "Fd-3m", "share_of_atoms": 0.25, "formation_energy_eV_per_atom": -1.046, "structure_is_from": "the Materials Project"}], "energy_above_that_mixture_meV_per_atom": 18}, "notes_on_the_results": {"notes": ["Through its 4 S, Mg shares corners with 3 In and 9 Cr. Through its 6 S, In shares edges with 6 Cr, and corners with 6 Mg. Through its 6 S, Cr shares edges with 2 In and 4 Cr, and corners with 6 Mg.", "The formation energy is relative to hcp Mg, tetragonal In, antiferromagnetic bcc Cr and orthorhombic S₈.", "Without a U, the gap in r²SCAN of a compound with moments on an open d shell can be several times too narrow."]}, "run_times": {"relaxation_and_ground_state": ["r²SCAN single point, 8 runs: from 11 s (14 atoms, 50 k-points, light settings) to 30 s (14 atoms, 5×5×5 k-mesh, spin-polarised) on 4 vCPUs (AMD EPYC), summing to 2.7 min.", "r²SCAN single point, 5 runs (28 atoms, spin-polarised): from 9 s (25 k-points, light settings) to 15 s (75 k-points) on 16 vCPUs (AMD EPYC), summing to 61 s.", "r²SCAN relaxation (14 atoms, 50 k-points, spin-polarised, 6 steps): 12 s on 16 vCPUs (AMD EPYC).", "r²SCAN single point with band energies, 2 runs (28 atoms, 75 k-points, spin-polarised): 19 s (bands at 24 k-points) and 25 s (bands at 27 k-points) on 16 vCPUs (AMD EPYC).", "Together these used 42 vCPU-minutes."]}}